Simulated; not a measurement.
{"series": "an adatom's exchange into the top layer, as the dopant changes (its sublattice: cation sites; crystal: GaN; face: (10-10); cover: none)", "what_changes": "the dopant", "about": "These values are gathered from the members' own records, and the series may have further members that aren't given here. A pair of members is compared in the methods that have both. The methods disagree on it if two put it in opposite orders, each by more than any stated margin, and it's otherwise too close to tell if one is within that margin. Signs are counted likewise. A percentage is null where the mean size is within the margin. Agreement between methods doesn't show that they're right.", "quantities": [{"quantity": "the barrier from the lowest earlier minimum on the surface to the saddle, in eV", "methods_and_checks": ["Plane-wave PAW DFT on slabs in the DFT code, with no zero-point terms. A learned potential proposed the structures, r²SCAN+rVV10 converged them, and any other method is a single point on those. This sort of step hasn't been checked against measurements. Where 17 of our saddles' energies from the gas were set against experiments, mostly for small molecules on silicon and metals, r²SCAN+rVV10 was off by 0.38 eV on average (70% of their mean size), and too low in 16. On the same structures the error was 0.30 eV (55%) in rev-vdW-DF2, 0.28 eV (51%) in RPBE. RPBE has no dispersion term, so can put a state that dispersion binds, as it does a large adsorbed molecule, far too high. The methods' agreement is therefore also counted without it."], "members": [{"member": "Al", "r²SCAN+rVV10": 1.08, "HSE06-D3(BJ)": 1.19, "rev-vdW-DF2": 1.03, "RPBE": 1.01}, {"member": "Be", "r²SCAN+rVV10": 0.47, "HSE06-D3(BJ)": 0.49, "rev-vdW-DF2": 0.43, "RPBE": 0.42, "ωB97M-V": 0.52}, {"member": "Ge", "r²SCAN+rVV10": 1.22, "HSE06-D3(BJ)": 1.39, "rev-vdW-DF2": 1.07, "RPBE": 1.12}, {"member": "In", "r²SCAN+rVV10": 2.0, "HSE06-D3(BJ)": 2.15, "rev-vdW-DF2": 1.91, "RPBE": 1.94}, {"member": "Mg", "r²SCAN+rVV10": 0.67, "HSE06-D3(BJ)": 0.72, "rev-vdW-DF2": 0.69, "RPBE": 0.66, "ωB97M-V": 0.68}, {"member": "Sc", "r²SCAN+rVV10": 0.4, "HSE06-D3(BJ)": 0.38, "rev-vdW-DF2": 0.39, "RPBE": 0.39}, {"member": "Si", "r²SCAN+rVV10": 0.83, "HSE06-D3(BJ)": 0.95, "rev-vdW-DF2": 0.81, "RPBE": 0.8}, {"member": "Zn", "r²SCAN+rVV10": 1.19, "HSE06-D3(BJ)": 1.27, "rev-vdW-DF2": 1.23, "RPBE": 1.22, "ωB97M-V": 1.23}], "agreement": {"margin": 0.03, "all methods but RPBE": {"on_each_member's_sign": {"agree": 8, "disagree": 0}, "on_each_pair's_order": {"agree": 27, "disagree": 1}}, "all methods": {"on_each_member's_sign": {"agree": 8, "disagree": 0}, "on_each_pair's_order": {"agree": 26, "disagree": 1, "too_close_to_tell": 1}}, "HSE06-D3(BJ) against r²SCAN+rVV10": {"on_each_member's_sign": {"agree": 8, "disagree": 0}, "on_each_pair's_order": {"agree": 27, "disagree": 0, "too_close_to_tell": 1}, "mean_difference": 0.085, "mean_absolute_difference_as_percent_of_the_mean_size": 9.2, "mean_absolute_difference_in_changes_between_members_as_percent_of_their_mean_size": 13.2}, "rev-vdW-DF2 against r²SCAN+rVV10": {"on_each_member's_sign": {"agree": 8, "disagree": 0}, "on_each_pair's_order": {"agree": 27, "disagree": 0, "too_close_to_tell": 1}, "mean_difference": -0.0375, "mean_absolute_difference_as_percent_of_the_mean_size": 5.3, "mean_absolute_difference_in_changes_between_members_as_percent_of_their_mean_size": 12.1}, "ωB97M-V against r²SCAN+rVV10": {"on_each_member's_sign": {"agree": 3, "disagree": 0}, "on_each_pair's_order": {"agree": 3, "disagree": 0}, "mean_difference": 0.0333, "mean_absolute_difference_as_percent_of_the_mean_size": 4.3, "mean_absolute_difference_in_changes_between_members_as_percent_of_their_mean_size": 5.6}, "RPBE against r²SCAN+rVV10": {"on_each_member's_sign": {"agree": 8, "disagree": 0}, "on_each_pair's_order": {"agree": 26, "disagree": 0, "too_close_to_tell": 2}, "mean_difference": -0.0375, "mean_absolute_difference_as_percent_of_the_mean_size": 4.6, "mean_absolute_difference_in_changes_between_members_as_percent_of_their_mean_size": 8.2}}}, {"quantity": "the largest rise on the whole way from the reactants to the products, any desorption included, in eV", "methods_and_checks": ["Plane-wave PAW DFT on slabs in the DFT code, with no zero-point terms. A learned potential proposed the structures, r²SCAN+rVV10 converged them, and any other method is a single point on those. This sort of step hasn't been checked against measurements. Where 17 of our saddles' energies from the gas were set against experiments, mostly for small molecules on silicon and metals, r²SCAN+rVV10 was off by 0.38 eV on average (70% of their mean size), and too low in 16. On the same structures the error was 0.30 eV (55%) in rev-vdW-DF2, 0.28 eV (51%) in RPBE. RPBE has no dispersion term, so can put a state that dispersion binds, as it does a large adsorbed molecule, far too high. The methods' agreement is therefore also counted without it."], "members": [{"member": "Al", "r²SCAN+rVV10": 1.08, "HSE06-D3(BJ)": 1.19, "rev-vdW-DF2": 1.03, "RPBE": 1.01}, {"member": "Be", "r²SCAN+rVV10": 0.47, "HSE06-D3(BJ)": 0.49, "rev-vdW-DF2": 0.43, "RPBE": 0.42, "ωB97M-V": 0.52}, {"member": "Ge", "r²SCAN+rVV10": 1.22, "HSE06-D3(BJ)": 1.39, "rev-vdW-DF2": 1.07, "RPBE": 1.12}, {"member": "In", "r²SCAN+rVV10": 2.0, "HSE06-D3(BJ)": 2.15, "rev-vdW-DF2": 1.91, "RPBE": 1.94}, {"member": "Mg", "r²SCAN+rVV10": 0.67, "HSE06-D3(BJ)": 0.72, "rev-vdW-DF2": 0.69, "RPBE": 0.66, "ωB97M-V": 0.68}, {"member": "Sc", "r²SCAN+rVV10": 0.4, "HSE06-D3(BJ)": 0.38, "rev-vdW-DF2": 0.39, "RPBE": 0.39}, {"member": "Si", "r²SCAN+rVV10": 0.83, "HSE06-D3(BJ)": 0.95, "rev-vdW-DF2": 0.81, "RPBE": 0.8}, {"member": "Zn", "r²SCAN+rVV10": 1.19, "HSE06-D3(BJ)": 1.27, "rev-vdW-DF2": 1.23, "RPBE": 1.22, "ωB97M-V": 1.23}], "agreement": {"margin": 0.03, "all methods but RPBE": {"on_each_member's_sign": {"agree": 8, "disagree": 0}, "on_each_pair's_order": {"agree": 27, "disagree": 1}}, "all methods": {"on_each_member's_sign": {"agree": 8, "disagree": 0}, "on_each_pair's_order": {"agree": 26, "disagree": 1, "too_close_to_tell": 1}}, "HSE06-D3(BJ) against r²SCAN+rVV10": {"on_each_member's_sign": {"agree": 8, "disagree": 0}, "on_each_pair's_order": {"agree": 27, "disagree": 0, "too_close_to_tell": 1}, "mean_difference": 0.085, "mean_absolute_difference_as_percent_of_the_mean_size": 9.2, "mean_absolute_difference_in_changes_between_members_as_percent_of_their_mean_size": 13.2}, "rev-vdW-DF2 against r²SCAN+rVV10": {"on_each_member's_sign": {"agree": 8, "disagree": 0}, "on_each_pair's_order": {"agree": 27, "disagree": 0, "too_close_to_tell": 1}, "mean_difference": -0.0375, "mean_absolute_difference_as_percent_of_the_mean_size": 5.3, "mean_absolute_difference_in_changes_between_members_as_percent_of_their_mean_size": 12.1}, "ωB97M-V against r²SCAN+rVV10": {"on_each_member's_sign": {"agree": 3, "disagree": 0}, "on_each_pair's_order": {"agree": 3, "disagree": 0}, "mean_difference": 0.0333, "mean_absolute_difference_as_percent_of_the_mean_size": 4.3, "mean_absolute_difference_in_changes_between_members_as_percent_of_their_mean_size": 5.6}, "RPBE against r²SCAN+rVV10": {"on_each_member's_sign": {"agree": 8, "disagree": 0}, "on_each_pair's_order": {"agree": 26, "disagree": 0, "too_close_to_tell": 2}, "mean_difference": -0.0375, "mean_absolute_difference_as_percent_of_the_mean_size": 4.6, "mean_absolute_difference_in_changes_between_members_as_percent_of_their_mean_size": 8.2}}}, {"quantity": "the reaction energy, in eV", "methods_and_checks": ["Plane-wave PAW DFT on slabs in the DFT code, with no zero-point terms. A learned potential proposed the structures, r²SCAN+rVV10 converged them, and any other method is a single point on those. This sort of step hasn't been checked against measurements. Where 17 of our saddles' energies from the gas were set against experiments, mostly for small molecules on silicon and metals, r²SCAN+rVV10 was off by 0.38 eV on average (70% of their mean size), and too low in 16. On the same structures the error was 0.30 eV (55%) in rev-vdW-DF2, 0.28 eV (51%) in RPBE. RPBE has no dispersion term, so can put a state that dispersion binds, as it does a large adsorbed molecule, far too high. The methods' agreement is therefore also counted without it."], "members": [{"member": "Al", "r²SCAN+rVV10": -1.68, "HSE06-D3(BJ)": -1.67, "rev-vdW-DF2": -1.73, "RPBE": -1.74}, {"member": "Be", "r²SCAN+rVV10": -1.86, "HSE06-D3(BJ)": -2.0, "rev-vdW-DF2": -2.16, "RPBE": -2.25, "ωB97M-V": -2.09}, {"member": "Ge", "r²SCAN+rVV10": -0.48, "HSE06-D3(BJ)": -0.52, "rev-vdW-DF2": -0.63, "RPBE": -0.62}, {"member": "In", "r²SCAN+rVV10": 0.87, "HSE06-D3(BJ)": 0.87, "rev-vdW-DF2": 0.83, "RPBE": 0.91}, {"member": "Mg", "r²SCAN+rVV10": -0.97, "HSE06-D3(BJ)": -1.04, "rev-vdW-DF2": -0.99, "RPBE": -1.04, "ωB97M-V": -1.12}, {"member": "Sc", "r²SCAN+rVV10": -1.64, "HSE06-D3(BJ)": -1.75, "rev-vdW-DF2": -1.63, "RPBE": -1.68}, {"member": "Si", "r²SCAN+rVV10": -1.49, "HSE06-D3(BJ)": -1.62, "rev-vdW-DF2": -1.67, "RPBE": -1.75}, {"member": "Zn", "r²SCAN+rVV10": -0.11, "HSE06-D3(BJ)": -0.21, "rev-vdW-DF2": -0.17, "RPBE": -0.15, "ωB97M-V": -0.31}], "agreement": {"margin": 0.03, "all methods but RPBE": {"on_each_member's_sign": {"agree": 8, "disagree": 0}, "on_each_pair's_order": {"agree": 26, "disagree": 2}}, "all methods": {"on_each_member's_sign": {"agree": 8, "disagree": 0}, "on_each_pair's_order": {"agree": 25, "disagree": 2, "too_close_to_tell": 1}}, "HSE06-D3(BJ) against r²SCAN+rVV10": {"on_each_member's_sign": {"agree": 8, "disagree": 0}, "on_each_pair's_order": {"agree": 27, "disagree": 1}, "mean_difference": -0.0725, "mean_absolute_difference_as_percent_of_the_mean_size": 6.6, "mean_absolute_difference_in_changes_between_members_as_percent_of_their_mean_size": 6.3}, "rev-vdW-DF2 against r²SCAN+rVV10": {"on_each_member's_sign": {"agree": 8, "disagree": 0}, "on_each_pair's_order": {"agree": 27, "disagree": 1}, "mean_difference": -0.0988, "mean_absolute_difference_as_percent_of_the_mean_size": 8.9, "mean_absolute_difference_in_changes_between_members_as_percent_of_their_mean_size": 10.7}, "ωB97M-V against r²SCAN+rVV10": {"on_each_member's_sign": {"agree": 3, "disagree": 0}, "on_each_pair's_order": {"agree": 3, "disagree": 0}, "mean_difference": -0.193, "mean_absolute_difference_as_percent_of_the_mean_size": 19.7, "mean_absolute_difference_in_changes_between_members_as_percent_of_their_mean_size": 4.6}, "RPBE against r²SCAN+rVV10": {"on_each_member's_sign": {"agree": 8, "disagree": 0}, "on_each_pair's_order": {"agree": 26, "disagree": 1, "too_close_to_tell": 1}, "mean_difference": -0.12, "mean_absolute_difference_as_percent_of_the_mean_size": 11.4, "mean_absolute_difference_in_changes_between_members_as_percent_of_their_mean_size": 14.3}}}]}